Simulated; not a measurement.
{"formula": "MoBr3Cl", "space_group": "C2/m", "property": "relaxed structure and formation energy", "method": {"name": "r²SCAN+U+rVV10 (U = 2.7 eV on Mo)", "program": "dft", "known_error": "On oxides and halides with a U in our tests, it missed measured formation enthalpies by 0.03 eV per atom and volumes by 2% on average. Its competing phases and elements may have used any of our builds. Put on one zero, their energies agreed within 0.13 meV per atom in nine of ten, but about one magnetic run in fifty ended in another state."}, "notes": ["A learned potential took the relaxation's first steps, and DFT finished it. No distortion of lower symmetry was looked for, except any that an order of spins or orbitals brings, so the crystal may be unstable against one.", "The hull is built from a list of measured and predicted phases of these elements, in the same method. Most of those were relaxed by a learned potential and then loosely by DFT, which in a few left the potential's cell as it was.", "The energies of the metals with a U, and of O₂, F₂ and Cl₂, each have a shift that is fitted to measured formation enthalpies.", "The states at the Fermi level are averaged over about 0.1 eV.", "A label such as Br1 counts that element's sites, in the structure's order.", "The formation energy is relative to Mo's fitted energy, solid Br₂ and Cl₂'s fitted energy.", "Our list of phases has no other structure of this formula, so none was compared.", "r²SCAN+U+rVV10 can choose the wrong magnetic order, or give one to a crystal that really has none."], "caution": "Some of these results are doubtful; see the notes after them.", "values": {"formation_energy_eV_per_atom": -0.724, "energy_above_hull_meV_per_atom": 103, "band_gap_eV": 0.0, "states_at_fermi_level_per_eV_per_atom": 0.35, "unenhanced_sommerfeld_coefficient_mJ_per_K2_per_mol_of_atoms": 0.83, "density_g_per_cm3": 4.41, "volume_Å3_per_atom": 27.94, "magnetic_order": "ferromagnetic", "kind_of_order_is_decided_in_this_method": true, "net_moment_μB_per_formula_unit": 2.0, "dimensions_of_bonding": 1, "is_polar": false, "nearest_neighbours_Å": {"Mo–Cl": 2.48, "Mo–Br": 2.5}, "neighbours": {"Mo": "2 Cl at 2.48 Å and 4 Br (2 at 2.50 and 2 at 2.62 Å) [MoCl₂Br₄ octahedron, angles 86 to 93°]", "Br1": "2 Mo at 2.62 Å (92° apart)", "Br2": "1 Mo at 2.50 Å", "Cl": "2 Mo at 2.48 Å (94° apart)"}, "shortest_distances_of_other_pairs_Å": {"Mo–Mo": 3.62}, "lowest_mixture_of_other_formulas": [{"formula": "MoBr3", "space_group": "R-3", "share_of_atoms": 0.533, "formation_energy_eV_per_atom": -0.895, "structure_is_by_analogy": true}, {"formula": "MoCl3", "space_group": "C2/m", "share_of_atoms": 0.267, "formation_energy_eV_per_atom": -1.308, "structure_is_from": "the Materials Project"}, {"formula": "Br2", "share_of_atoms": 0.2}], "energy_above_that_mixture_meV_per_atom": 103}, "structure": {"cell": {"a": 11.885, "b": 7.369, "c": 8.99, "beta": 134.79}, "sites": [["Mo", "4g", 0, 0.2456, 0], ["Br", "4i", 0.2868, 0, 0.8352], ["Br", "8j", 0.0518, 0.2491, 0.3224], ["Cl", "4i", 0.1984, 0, 0.1543]], "relaxed_in": "r²SCAN+U+rVV10 (U = 2.7 eV on Mo)", "before_relaxation": {"source": "a calculated one from the Open Quantum Materials Database", "space_group": "C2/m", "cell": {"a": 12.833, "b": 6.894, "c": 8.861, "beta": 130.84}, "sites": [["Mo", "4g", 0, 0.208, 0], ["Br", "4i", 0.3202, 0, 0.8472], ["Br", "8j", 0.0228, 0.2417, 0.2975], ["Cl", "4i", 0.1957, 0, 0.1667]]}}, "notes_on_the_results": {"notes": ["Through its 4 Br and 2 Cl, Mo shares edges with 2 Mo.", "The strongest bonds, judged by their lengths, form chains, and the shortest contact between those is Br–Br at 3.35 Å.", "Occupations of the d shells' natural orbitals, out of 1 for each spin, with U = 2.7 eV on Mo: Mo, majority 0.99, 0.92, 0.84, 0.46, 0.38 and minority 0.35, 0.31, 0.14, 0.13, 0.08.", "The electrons with a U may settle in several states, and this is the lowest that a search found in this cell.", "A U works against bonds between atoms of Mo or W, and favours moments in their place. In our tests the U stretched the Mo–Mo pairs of four halides 0.6 to 0.7 Å beyond their measured lengths, which r²SCAN alone missed by 0.2 to 0.3. It stretched two other crystals' by 0.2, and left several as they were. In this crystal, atoms of Mo or W have moments, and their polyhedra share edges or faces. Not all such neighbours really bond. But if these do, their moments, their couplings and the gap may be false, and a form with shorter bonds may be more stable.", "The crystal comes out as a metal with its U, which suits insulators: a U favours moments, and an order of charges or orbitals that would open a gap can be missed."]}, "run_times": {"relaxation_and_ground_state": ["The learned potential PET-MAD, first guess at the structure, which DFT may not use (10 atoms): 12 s on 4 vCPUs (Intel Xeon).", "r²SCAN+U+rVV10 single point, 17 runs (10 atoms): from 12 s (100 k-points, light settings) to 58 s (32 k-points, spin-polarised) on 4 vCPUs (Intel Xeon), summing to 7.1 min.", "r²SCAN+U+rVV10 single point, 21 runs (spin-polarised, light settings): from 5 s (10 atoms, 100 k-points) to 42 s (20 atoms, 64 k-points) on 16 vCPUs, summing to 5.7 min.", "r²SCAN+U+rVV10 search for the lowest filling of the orbitals, 3 runs (10 atoms, spin-polarised, light settings): from 25 s (12 k-points) to 8.3 min (2×2×2 k-mesh) on 4 vCPUs (Intel Xeon), summing to 13 min.", "r²SCAN+U+rVV10 relaxation, 8 runs (spin-polarised): from 11 s (10 atoms, 7×7×7 k-mesh, 2 steps) to 1.9 min (10 atoms, 135 k-points, 15 steps) on 16 vCPUs, summing to 7.8 min.", "r²SCAN+U+rVV10 single point with band energies, 2 runs (10 atoms, 384 k-points, spin-polarised): 23 s (bands at 10 k-points) and 42 s (bands at 227 k-points) on 16 vCPUs (Intel Xeon).", "Together these used 5.2 vCPU-hours."]}}